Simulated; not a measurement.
{"formula": "PbGaTaO5", "space_group": "C2/c", "property": "spin–orbit splittings at the band edges", "method": {"name": "r²SCAN with spin–orbit coupling", "program": "dft", "known_error": "In our tests on 11 semiconductors with no atom heavier than tellurium, r²SCAN's split-off energies were typically 5% under the measured ones (in Carrier and Wei, arXiv:cond-mat/0403409), while its gaps are usually too narrow, and its spin splittings have had only one test against measurement (Sakano et al., arXiv:1205.3005)."}, "notes": ["The bands, and so the gap, were made self-consistent with spin–orbit coupling, with no atom moved.", "The crystal has an inversion, which with time reversal keeps every level twofold, so no band's spins are split.", "Coordinates of k are in the reciprocal axes of the conventional cell.", "The remaining notes are on the crystal's structure and ground state.", "In a wide-gap oxide of Ti, V, Nb, Ta, Mo or W, the gap in r²SCAN is typically 0 to 15% below the measured edge of absorption, by our tests.", "With spin–orbit coupling a gap in r²SCAN is usually too narrow, so it needn't be nearer the real one than the gap without."], "structure": {"cell": {"a": 6.983, "b": 9.288, "c": 7.516, "beta": 114.39}, "sites": [["Pb", "4e", 0, 0.3277, 0.25], ["Ga", "4e", 0, 0.6856, 0.25], ["Ta", "4a", 0, 0, 0], ["O", "4e", 0, 0.0612, 0.25], ["O", "8f", 0.0946, 0.2002, 0.6013], ["O", "8f", 0.2043, 0.4377, 0.9111]], "relaxed_in": "r²SCAN", "starting_structure": "a calculated one from the Alexandria database"}, "values": {"r²SCAN_gap_without_the_coupling_eV": 3.25, "r²SCAN_gap_with_the_coupling_eV": 2.99, "valence_top_at": "Γ", "conduction_bottom_at": "near k = (0.3, 0.01, −0.4)", "valence_spin_splitting_meV": 0, "valence_spin_splitting_coefficient_α_eV_Å": 0, "conduction_spin_splitting_meV": 0, "conduction_spin_splitting_coefficient_α_eV_Å": 0}, "ground_state": {"method": "r²SCAN", "program": "dft", "energy_above_hull_meV_per_atom": 22, "magnetic_order": "none"}, "notes_on_the_results": {"notes": ["Without the coupling, neither edge is a threefold level that lies clear of the other bands, so no split-off energy is given."]}, "run_times": {"this_property": ["r²SCAN+SOC single point with band energies (16 atoms, 45 k-points, with a search for the band edges over many further k-points): 18 s on 16 vCPUs (Intel Xeon)."]}}